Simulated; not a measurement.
{"formula": "V6InSi", "space_group": "Pm-3", "property": "electric field gradients and quadrupole couplings", "method": {"name": "r²SCAN", "program": "dft", "known_error": "In our tests on 74 crystals, none a known magnet or with a U, 83 quadrupole couplings lay typically 10% from the measured ones, but small ones can be far off, and in four salts with nearly degenerate d orbitals Fe's Mössbauer splittings were mostly 1.6 to 3 times too large."}, "notes": ["The gradients are for atoms at rest. Vzz is the tensor's principal value of largest size. A coupling is the size of eQVzz/h, for the isotope's tabulated quadrupole moment Q (Stone, IAEA, INDC(NDS)-0833, 2021).", "Spin–orbit coupling is left out, which can move the gradients at and beside In. In our tests it moved some heavy elements' by next to nothing, and Bi's in Bi₂Se₃ by over half.", "The remaining notes are on the crystal's structure and ground state.", "r²SCAN can give a metal moments that are too large, or that the real one lacks, and can choose the wrong order."], "caution": "Some of these results are doubtful; see the notes after them.", "values": {"sites": {"V": {"Vzz_1e21_V_per_m2": 2.36, "asymmetry": 0.44, "isotope": "51V", "quadrupole_coupling_size_MHz": 2.97, "highest_NQR_line_MHz": 0.624}, "In": {"Vzz_1e21_V_per_m2": 0.71, "asymmetry": 0.23, "isotope": "115In", "quadrupole_coupling_size_MHz": 13.3, "highest_NQR_line_MHz": 2.2}, "Si": {"Vzz_1e21_V_per_m2": -0.28, "asymmetry": 0.04}}}, "structure": {"cell": {"a": 4.83}, "sites": [["V", "6f", 0.2655, 0, 0.5], ["In", "1a", 0, 0, 0], ["Si", "1b", 0.5, 0.5, 0.5]], "relaxed_in": "r²SCAN", "starting_structure": "a guess, made by putting other elements into a structure that a learned potential had relaxed, and scaling its cell"}, "ground_state": {"method": "r²SCAN", "program": "dft", "energy_above_hull_meV_per_atom": 105, "magnetic_order": "antiferromagnetic", "kind_of_order_is_decided_in_this_method": false}, "notes_on_the_results": {"notes": ["By Löwdin's projections, V's d orbitals hold 4.03 electrons, and dxy + dx²−y² − (dxz + dyz)/2 − dz² is −0.19, with z along the axis of Vzz. These counts move charge from anions to cations, so they compare only between sites with like neighbours, and to about 0.03 electron. A positive imbalance makes Vzz more positive, but uneven p orbitals, which aren't counted, often outweigh it.", "At In and Si, a coarser mesh of k-points may change the gradient by up to a quarter, or by 0.04 × 10²¹ V/m² where it is small.", "The gradients are those of the magnetic state, whose order, uneven filling of the orbitals or slight distortion can give a site a gradient or an asymmetry that the structure's symmetry forbids. Where it makes a site's atoms differ, the largest is given. Vzz runs from −0.98 to +2.36 at V. An NQR line leaves out the hyperfine field of that order, which would split it.", "The remaining notes are on the crystal's structure and ground state.", "The magnetic order is undecided, since the lowest states are too close to rank with confidence.", "In its magnetic order, a distortion strains the crystal by up to 0.7% and shifts atoms by up to 0.02 Å, which is averaged out in the structure that is given."]}, "run_times": {"this_property": ["r²SCAN single point with electric field gradients, 2 runs (16 atoms, spin-polarised): 86 s (900 k-points) and 94 s (384 k-points) on 16 vCPUs (AMD EPYC).", "r²SCAN single point (16 atoms, 432 k-points, spin-polarised): 2.6 min on 16 vCPUs (Intel Xeon).", "Together these used 90 vCPU-minutes."]}}